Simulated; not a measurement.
{"formula": "CdZnTe2", "space_group": "P3m1", "property": "point defect", "of": {"defect": "Li on Zn's site"}, "method": {"name": "DD-RSH-CAM supercell at one k-point, with the atoms held where r²SCAN+rVV10 left them after a search in PBEsol, and corrected for its size", "program": "VASP 6.6.1, with our DFT code for the band gap and the permittivities, and pydefect 0.10.1 for the correction", "known_error": "Four deep acceptors' levels were 0.4 to 1.2 eV deeper than measured."}, "notes": ["Charges from +1 to −1 were calculated, in a supercell of 48 atoms whose images lie 11.5 Å apart. There, at one mean-value k-point, away from Γ, VASP relaxed eight defect structures with PBEsol, and then, with r²SCAN+rVV10, the best at each charge that the defect held. A relaxation stops, often at its first step in the second functional, once it is predicted to gain under 4 meV more in the first or 8 meV in the second, and that gain is counted. One that runs out of steps may have up to 50 meV left. The size correction (after Kumagai and Oba) uses a static permittivity of 10.1 to 10.5 by axis.", "Only the nearest neighbours are listed, so longer bonds may be left out.", "A shallow level's depth isn't the hybrid's own, since the model takes its mass and permittivity from the study in r²SCAN.", "The remaining notes are on the crystal's structure and ground state.", "The gap in r²SCAN+rVV10 is typically 20 to 30% too narrow, by our tests.", "With spin–orbit coupling a gap in r²SCAN+rVV10 is usually too narrow, so it needn't be nearer the real one than the gap without."], "caution": "Some of these results are doubtful; see the notes after them.", "structure": {"cell": {"a": 4.434, "c": 7.355}, "sites": [["Cd", "1a", 0, 0, 0], ["Zn", "1b", "1/3", "2/3", 0.4924], ["Te", "1a", 0, 0, 0.3819], ["Te", "1b", "1/3", "2/3", 0.8508]], "relaxed_in": "r²SCAN+rVV10", "starting_structure": "a calculated one from the Alexandria database"}, "values": {"host_band_gap_eV": 2.14, "stable_charges": [0, -1], "transition_levels": [{"charges": "0/-1", "above_valence_band_eV": 0.08, "below_conduction_band_eV": 2.06, "kind": "shallow acceptor"}]}, "ground_state": {"method": "r²SCAN+rVV10", "program": "our DFT code", "energy_above_hull_meV_per_atom": 25, "magnetic_order": "none"}, "notes_on_the_results": {"notes": ["VASP then ran DD-RSH-CAM on two of the defect's structures and on the perfect cell, with the atoms held. Those are the states that were stable in r²SCAN or might become so, and the hybrid hasn't tested any other charge. The valence-band top is the perfect cell's highest level, moved by r²SCAN's step from its k-point to the true top, and the gap of 2.1 eV is DD-RSH-CAM's by our DFT code. These values leave out spin–orbit coupling, which narrows the ground state's gap by 0.27 eV. DD-RSH-CAM's share of exact exchange falls from 100% at short range to 13% at long range, which is the inverse of the crystal's electronic permittivity, and is half way between at 0.4 Å.", "As the Fermi level rises through the gap, the defect's charge goes from 0 to −1. (0/−1) is shallow: no deeper state of its hole was found, and a hydrogen-like model with a calculated band mass of 0.61 free-electron masses binds it by roughly 0.08 eV. No positive state was found to be stable in the gap.", "Counting from the valence-band top, the study from r²SCAN+rVV10's energies, in HSE06's gap of 1.7 eV, has (0/−1) shallow, about 0.08 eV from the valence-band top by a hydrogen-like model.", "At a charge of −1, it has 4 Te at 2.69 to 2.76 Å, where Zn had 4 Te at 2.64 to 2.69 Å.", "In DD-RSH-CAM some of the charge is in a band at a charge of 0, so that state is left out.", "These further numbers aren't settled. A state at a charge of 0 isn't counted, since some of the charge is in a band. If it is counted, then by DD-RSH-CAM's own states, at 0 and −1, (0/−1) lies 0.19 eV above the valence-band top. The energy of so spread a hole depends on the cell. At its one k-point, the perfect crystal's highest filled level lies 0.21 eV below the valence-band top, and the hole gains up to 0.21 eV by exchange with itself.", "The remaining notes are on the crystal's structure and ground state.", "Another structure of this formula, one from the Materials Project in space group I-42d, lies 22 meV per atom below the crystal."]}, "run_times": {"this_property": ["Our DFT code, r²SCAN DFPT permittivity and Born charges with their ground state (4 atoms, 240 k-points, 756-point k-mesh for the density and further k-points of its own for the field's response): 84 s on 4 vCPUs (AMD EPYC).", "Our DFT code, RPA@r²SCAN dielectric matrix at one q-point with its ground state (4 atoms, 9 k-points, 1,124 empty bands, 150 eV screening cutoff): 25 s on 16 vCPUs (AMD EPYC).", "Our DFT code, DD-RSH-CAM single point (4 atoms, 144 k-points): 32 s on 16 vCPUs (AMD EPYC).", "Our DFT code, r²SCAN single point, 2 runs (4 atoms): 3 s (75 k-points) and 6 s (375 k-points) on 4 vCPUs (AMD EPYC).", "Our DFT code, r²SCAN single point with band energies, 2 runs (4 atoms, 75 k-points): 4 s (bands at 7 k-points) and 7 s (bands at 68 k-points) on 4 vCPUs (AMD EPYC).", "Our DFT code, HSE06 single point (4 atoms, 144 k-points): 20 s on 16 vCPUs (AMD EPYC).", "Our DFT code, r²SCAN single point with band energies (4 atoms, 196 k-points, bands at 4 k-points): 6 s on 4 vCPUs (AMD EPYC).", "Our DFT code, r²SCAN DFPT Γ-point phonons, permittivity and Born charges with their ground state (4 atoms, 240 k-points, 756-point k-mesh for the density and further k-points of its own for the field's response): 38 s on 16 vCPUs (AMD EPYC).", "pydefect, finite-size charge corrections, 8 runs: 2 s each on 4 vCPUs (AMD EPYC), summing to 16 s.", "Its runs, timed or not, include those on the perfect crystal, and the semilocal search for the defect's structures."]}}